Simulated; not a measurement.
{"formula": "NiPdPtAl", "space_group": "Pmmm", "property": "Bader charges", "method": {"name": "r²SCAN, with Bader's analysis of the density", "program": "our DFT code", "known_error": "In our tests on over 100 crystals, our DFT code's and VASP's mean charges of an element differed by 0.01 e in the median, and by about 0.3 e at most, in perchlorates, where our DFT code's match a calculation with all the electrons."}, "notes": ["A Bader charge is not an oxidation state: in a salt it's usually smaller, and in an alloy it also counts how the atoms share the space.", "Our own script averages the atoms' charges, and gives any maximum of the density on a bond between two like atoms of a non-metal or metalloid to those atoms.", "Electrons between the atoms, as in an electride, count as an atom's unless the density has a maximum there.", "The values leave out spin–orbit coupling.", "The remaining notes are on the crystal's structure and ground state.", "r²SCAN can give a metal moments that are too large, or that the real one lacks, and can choose the wrong order."], "values": {"mean_charges_e": {"Ni": 0.11, "Pd": -0.74, "Pt": -1.41, "Al": 2.04}, "mean_basin_volumes_Å3": {"Ni": 11.2, "Pd": 16.8, "Pt": 20.4, "Al": 5.5}}, "structure": {"cell": {"a": 3.544, "b": 3.88, "c": 3.913}, "sites": [["Ni", "1a", 0, 0, 0], ["Pd", "1f", 0.5, 0.5, 0], ["Pt", "1d", 0.5, 0, 0.5], ["Al", "1g", 0, 0.5, 0.5]], "relaxed_in": "r²SCAN", "starting_structure": "a calculated one from the Alexandria database"}, "ground_state": {"method": "r²SCAN", "program": "our DFT code", "energy_above_hull_meV_per_atom": 52, "magnetic_order": "ferromagnetic"}, "run_times": {"this_property": ["Our DFT code, r²SCAN single point with Bader charges (4 atoms, 4,056 k-points, spin-polarised): 49 s on 16 vCPUs (AMD EPYC)."]}}